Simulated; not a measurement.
{"material": "Pd₂Ga on InGaP₂(001)", "family": "metallic compounds on III–V and II–VI semiconductors", "design": {"semiconductor": "InGaP2", "face": "(001)", "contact": "Pd2Ga"}, "name": "Pd₂Ga on InGaP₂(001)", "semiconductor": "InGaP2", "semiconductor_face": "(001)", "contact": "Pd2Ga", "contact_structure": "relaxed from COD 8102983", "contact_space_group": "Pnma", "spin": "none, so any magnetic order is left out", "terminating_element": null, "segregated_element": null, "method": "Periodic cells of alternating semiconductor and contact, each with two interfaces and its own orientation of the contact, which takes the strain. The learned potential PET-MAD chose each cell's endings and arrangement. Our DFT code then relaxed all but the semiconductor's middle in r²SCAN (PAW, 480 eV). A barrier joins r²SCAN's Fermi level to the bulk's HSE06 band edges through the electrostatic potential in that middle, with spin–orbit coupling in the valence edge. It and the interface energy are means of the cell's two interfaces. The interface energy is against the bulk semiconductor and the strained contact, whose strain energy is the learned potential's, at the chemical potentials given, which are in the middle of any range that is left free, and against the pure element for any added atoms. That with no reservoir has each cell at the potentials that favour it least, of those that the two crystals allow with the difference between the two mixed elements held as given. A relaxation has settled once its forces are under 0.12 eV/Å and the next step promises under 0.03 eV, or once they are under 0.35 eV/Å and two steps have gained under 0.03 eV.", "check_against_measurements": {"summary": "This method failed its comparison with measurements on such contacts. Against 47 published barriers of cleanly laid contacts on III–V crystals, nearly all pure metals and two on an antimony-covered face, it was 0.30 eV off (root mean square), and 0.19 eV too low on average. The difference between two contacts on one crystal was 0.22 eV off, which is worse than the 0.17 eV of predicting none, though the difference between two semiconductors under one metal did beat that. These compounds, the ordered alloys and interface energies are unchecked. So these values are this method's, and aren't known to be a real contact's.", "properties": {}}, "notes": ["every interface is clean and at 0 K; the search lets the outer 3 to 4 Å of each crystal mix, which for a reactive metal can take up most or all of the contact, as that may be only 11 Å thick", "the search is short and can miss the lowest arrangement, and the barriers have no image lowering or band bending", "the k-mesh is shifted to leave out the zone's centre, so states at a band's very edge aren't sampled; a negative barrier means that the Fermi level lies in the band, and its size is rough", "VASP supplied the band edges' small steps from the k-mesh to the true extrema, and the spin–orbit shift", "the two mixed elements' chemical potentials differ as the energies of formation of InP and GaP do, or as nearly as the contact allows", "InGaP₂ is an ordered crystal, which stands for the alloy with equal parts"], "caution": "Some of these results are doubtful; see the notes after them.", "electron_barrier_eV": 1.09, "hole_barrier_eV": 0.64, "hse06_band_gap_eV": 1.73, "interface_energy_J_per_m2": 0.74, "interface_energy_with_no_reservoir_J_per_m2": 0.8, "values_are": "means over the cells", "cells_without_a_result": 0, "barrier_standard_error_eV": 0.1, "barrier_standard_error_is": "from the 0.14 eV by which such a contact's cells usually scatter", "chemical_potentials_against_the_elements_eV": {"In": -0.35, "Ga": -0.64, "P": -0.35, "Pd": -0.66}, "cells": [{"contact_face": "(100)", "contact_strains_percent": [2.6, -1.3], "area_angstrom2": 64.1, "formula": "Ga40In17P32Pd47", "electron_barrier_eV": 1.16, "hole_barrier_eV": 0.57, "interface_energy_J_per_m2": 0.7, "rough_electron_barriers_at_the_semiconductors_upper_and_lower_faces_from_the_field_in_its_middle_eV": [1.08, 1.24], "k_mesh": [4, 4, 1], "largest_force_eV_per_angstrom": 0.044, "relaxation_settled": true, "thickest_mixed_layer_angstrom": 0.0, "contact_atoms": 71, "contact_atoms_over_3.6_angstrom_from_the_semiconductors": 49, "structure_from_the_learned_potential": {"lattice_angstrom": [[8.004, 0.0, 0.0], [0.0, 8.004, 0.0], [-2.585, -0.032, 39.732]], "species": ["Pd", "Pd", "Pd", "Pd", "Pd", "Pd", "Ga", "Ga", "Ga", "Ga", "Pd", "Pd", "Pd", "In", "In", "In", "In", "In", "P", "P", "P", "P", "Ga", "Ga", "Ga", "Ga", "P", "P", "P", "P", "In", "In", "In", "In", "P", "P", "P", "P", "Ga", "Ga", "Ga", "Ga", "P", "P", "P", "P", "In", "In", "In", "In", "P", "P", "P", "P", "Ga", "Ga", "Ga", "Ga", "P", "P", "P", "P", "In", "In", "In", "In", "P", "P", "P", "P", "Ga", "Ga", "Ga", "Ga", "P", "P", "P", "P", "Pd", "Pd", "Pd", "Pd", "Ga", "Ga", "Ga", "Ga", "Pd", "Pd", "Pd", "Pd", "Pd", "Pd", "Pd", "Pd", "Ga", "Ga", "Ga", "Ga", "Pd", "Pd", "Pd", "Pd", "Pd", "Pd", "Pd", "Pd", "Ga", "Ga", "Ga", "Ga", "Pd", "Pd", "Pd", "Pd", "Pd", "Pd", "Pd", "Pd", "Ga", "Ga", "Ga", "Ga", "Pd", "Pd", "Pd", "Pd", "Pd", "Pd", "Pd", "Pd", "Ga", "Ga", "Ga", "Ga", "Pd", "Pd"], "cartesian_positions_angstrom": [[7.682, 4.01, -14.136], [7.768, 0.006, -14.014], [3.072, 2.005, -13.493], [3.073, 6.011, -13.492], [5.869, 6.09, -12.819], [5.87, 1.925, -12.822], [0.537, 2.112, -12.773], [0.536, 5.904, -12.772], [4.258, 0.008, -12.247], [4.512, 4.008, -12.137], [1.791, 0.004, -11.88], [1.997, 4.008, -11.88], [7.083, 4.007, -11.458], [7.107, 0.005, -11.24], [1.962, 2.037, -10.026], [1.96, 5.974, -10.024], [5.972, 2.273, -9.8], [5.969, 5.739, -9.798], [3.93, 2.016, -8.368], [3.928, 5.998, -8.367], [0.033, 5.99, -8.306], [0.035, 2.024, -8.307], [0.012, 0.005, -7.028], [0.028, 4.007, -6.995], [4.007, 8.009, -7.053], [3.976, 4.006, -7.028], [6.003, 0.0, -5.728], [5.996, 4.002, -5.725], [2.017, 8.004, -5.718], [2.013, 4.002, -5.689], [6.003, 6.003, -4.164], [6.003, 2.001, -4.164], [2.001, 6.003, -4.164], [2.001, 2.001, -4.164], [8.004, 6.003, -2.616], [0.0, 2.001, -2.616], [4.002, 6.003, -2.616], [4.002, 2.001, -2.616], [0.0, 0.0, -1.308], [0.0, 4.002, -1.308], [4.002, 8.004, -1.308], [4.002, 4.002, -1.308], [6.003, 0.0, 0.0], [6.003, 4.002, 0.0], [2.001, 8.004, 0.0], [2.001, 4.002, 0.0], [6.003, 6.003, 1.549], [6.003, 2.001, 1.549], [2.001, 6.003, 1.549], [2.001, 2.001, 1.549], [8.004, 6.003, 3.098], [0.0, 2.001, 3.098], [4.002, 6.003, 3.098], [4.002, 2.001, 3.098], [0.0, 0.0, 4.406], [0.0, 4.002, 4.406], [4.002, 8.004, 4.406], [4.002, 4.002, 4.406], [5.998, -0.005, 5.696], [5.998, 3.996, 5.696], [2.009, 7.999, 5.713], [2.009, 3.996, 5.713], [5.999, 1.996, 7.251], [5.999, 5.998, 7.25], [2.01, 1.996, 7.282], [2.01, 5.998, 7.282], [7.988, 1.987, 8.787], [7.988, 5.989, 8.787], [4.024, 5.994, 8.836], [4.024, 1.992, 8.837], [7.977, 7.989, 10.095], [7.977, 3.987, 10.095], [4.041, 3.993, 10.158], [4.041, 7.994, 10.158], [1.992, 3.987, 11.402], [1.992, 7.989, 11.402], [6.047, 7.992, 11.524], [6.046, 3.99, 11.524], [1.485, 5.988, 12.487], [1.483, 1.986, 12.487], [6.231, 1.99, 12.854], [6.231, 5.992, 12.854], [3.815, 1.987, 13.47], [3.816, 5.989, 13.47], [7.725, 7.989, 13.809], [7.725, 3.986, 13.81], [2.322, 7.988, 14.122], [2.322, 3.986, 14.122], [5.237, 3.99, 14.615], [5.237, 7.992, 14.616], [0.415, 5.987, 15.172], [0.416, 1.984, 15.173], [3.336, 5.986, 15.928], [3.337, 1.982, 15.928], [5.928, 5.988, 16.078], [5.928, 1.986, 16.078], [1.923, 3.985, 16.622], [1.922, 7.987, 16.623], [7.338, 3.985, 16.81], [7.338, 7.987, 16.81], [4.512, 3.984, 17.436], [4.512, 7.986, 17.441], [1.11, 5.985, 17.936], [1.11, 1.983, 17.936], [6.275, 5.984, 18.62], [6.275, 1.979, 18.62], [3.679, 5.984, 18.799], [3.679, 1.982, 18.799], [7.674, 3.982, 19.353], [7.674, 7.984, 19.355], [2.274, 3.982, 19.523], [2.273, 7.984, 19.525], [5.118, 3.982, 20.192], [5.12, 7.984, 20.205], [0.488, 5.982, 20.69], [0.488, 1.982, 20.69], [3.334, 5.988, 21.344], [3.335, 1.973, 21.344], [5.936, 5.98, 21.544], [5.936, 1.984, 21.544], [1.941, 3.981, 22.08], [1.94, 7.983, 22.091], [7.346, 3.981, 22.283], [7.341, 7.983, 22.276], [4.481, 3.98, 22.919], [4.485, 7.981, 22.962], [1.136, 5.979, 23.444], [1.136, 1.98, 23.444], [6.298, 5.989, 24.092], [6.298, 1.966, 24.094], [3.691, 5.972, 24.326], [3.691, 1.985, 24.325], [7.693, 3.978, 24.825], [7.717, 7.98, 24.824], [2.263, 3.977, 25.05], [2.303, 7.979, 25.004]]}, "structure_relaxed_in_r2scan": {"lattice_angstrom": [[8.004, 0.0, 0.0], [0.0, 8.004, 0.0], [-2.65, -0.026, 39.815]], "species": ["Pd", "Pd", "Pd", "Pd", "Pd", "Pd", "Ga", "Ga", "Ga", "Ga", "Pd", "Pd", "Pd", "In", "In", "In", "In", "In", "P", "P", "P", "P", "Ga", "Ga", "Ga", "Ga", "P", "P", "P", "P", "In", "In", "In", "In", "P", "P", "P", "P", "Ga", "Ga", "Ga", "Ga", "P", "P", "P", "P", "In", "In", "In", "In", "P", "P", "P", "P", "Ga", "Ga", "Ga", "Ga", "P", "P", "P", "P", "In", "In", "In", "In", "P", "P", "P", "P", "Ga", "Ga", "Ga", "Ga", "P", "P", "P", "P", "Pd", "Pd", "Pd", "Pd", "Ga", "Ga", "Ga", "Ga", "Pd", "Pd", "Pd", "Pd", "Pd", "Pd", "Pd", "Pd", "Ga", "Ga", "Ga", "Ga", "Pd", "Pd", "Pd", "Pd", "Pd", "Pd", "Pd", "Pd", "Ga", "Ga", "Ga", "Ga", "Pd", "Pd", "Pd", "Pd", "Pd", "Pd", "Pd", "Pd", "Ga", "Ga", "Ga", "Ga", "Pd", "Pd", "Pd", "Pd", "Pd", "Pd", "Pd", "Pd", "Ga", "Ga", "Ga", "Ga", "Pd", "Pd"], "cartesian_positions_angstrom": [[7.791, 4.007, -14.182], [7.853, 0.004, -14.06], [3.053, 2.002, -13.528], [3.053, 6.01, -13.528], [5.893, 6.11, -12.872], [5.893, 1.902, -12.873], [0.552, 2.107, -12.772], [0.553, 5.905, -12.771], [4.259, 0.005, -12.335], [4.531, 4.006, -12.175], [1.782, 0.004, -11.874], [1.995, 4.006, -11.892], [7.058, 4.006, -11.5], [7.091, 0.003, -11.246], [1.956, 2.026, -10.02], [1.956, 5.986, -10.02], [5.962, 2.274, -9.812], [5.962, 5.736, -9.812], [3.927, 2.011, -8.366], [3.927, 5.998, -8.366], [0.018, 5.983, -8.306], [0.019, 2.026, -8.306], [-0.002, 0.002, -7.027], [0.019, 4.004, -6.988], [3.996, 8.006, -7.053], [3.967, 4.004, -7.031], [5.991, 0.0, -5.727], [5.986, 4.002, -5.722], [2.004, 8.004, -5.718], [2.006, 4.002, -5.685], [6.003, 6.003, -4.164], [6.003, 2.001, -4.164], [2.001, 6.003, -4.164], [2.001, 2.001, -4.164], [8.004, 6.003, -2.616], [0.0, 2.001, -2.616], [4.002, 6.003, -2.616], [4.002, 2.001, -2.616], [0.0, 0.0, -1.308], [0.0, 4.002, -1.308], [4.002, 8.004, -1.308], [4.002, 4.002, -1.308], [6.003, 0.0, 0.0], [6.003, 4.002, 0.0], [2.001, 8.004, 0.0], [2.001, 4.002, 0.0], [6.003, 6.003, 1.549], [6.003, 2.001, 1.549], [2.001, 6.003, 1.549], [2.001, 2.001, 1.549], [8.004, 6.003, 3.098], [0.0, 2.001, 3.098], [4.002, 6.003, 3.098], [4.002, 2.001, 3.098], [0.0, 0.0, 4.406], [0.0, 4.002, 4.406], [4.002, 8.004, 4.406], [4.002, 4.002, 4.406], [5.997, -0.004, 5.701], [5.997, 3.997, 5.701], [2.004, 8.0, 5.726], [2.004, 3.998, 5.727], [5.989, 1.996, 7.243], [5.989, 5.998, 7.242], [2.014, 1.996, 7.287], [2.014, 5.998, 7.287], [7.975, 1.991, 8.785], [7.975, 5.994, 8.785], [4.027, 5.994, 8.846], [4.027, 1.991, 8.847], [7.974, 7.994, 10.093], [7.973, 3.992, 10.092], [4.045, 3.992, 10.163], [4.047, 7.994, 10.165], [1.987, 3.989, 11.37], [1.988, 7.991, 11.374], [6.04, 7.991, 11.525], [6.036, 3.989, 11.523], [1.524, 5.988, 12.49], [1.524, 1.989, 12.49], [6.278, 1.99, 12.812], [6.278, 5.987, 12.812], [3.864, 1.989, 13.503], [3.864, 5.987, 13.503], [7.764, 7.989, 13.803], [7.761, 3.987, 13.815], [2.352, 7.99, 14.117], [2.344, 3.988, 14.121], [5.272, 3.988, 14.588], [5.278, 7.99, 14.585], [0.383, 5.991, 15.172], [0.383, 1.982, 15.172], [3.316, 5.986, 15.928], [3.316, 1.985, 15.928], [5.896, 5.988, 16.104], [5.896, 1.984, 16.104], [1.898, 3.985, 16.599], [1.898, 7.987, 16.596], [7.327, 3.986, 16.817], [7.327, 7.988, 16.824], [4.482, 3.984, 17.446], [4.48, 7.986, 17.443], [1.138, 5.986, 17.94], [1.138, 1.983, 17.94], [6.283, 5.983, 18.608], [6.283, 1.985, 18.608], [3.683, 5.988, 18.819], [3.683, 1.98, 18.819], [7.7, 3.983, 19.334], [7.69, 7.985, 19.338], [2.282, 3.983, 19.55], [2.272, 7.985, 19.558], [5.168, 3.982, 20.204], [5.162, 7.985, 20.207], [0.442, 5.986, 20.701], [0.442, 1.979, 20.701], [3.324, 5.99, 21.332], [3.324, 1.974, 21.332], [5.908, 5.982, 21.587], [5.908, 1.982, 21.588], [1.923, 3.982, 22.062], [1.926, 7.984, 22.09], [7.332, 3.982, 22.305], [7.33, 7.984, 22.298], [4.427, 3.981, 22.944], [4.446, 7.983, 22.981], [1.185, 5.971, 23.462], [1.184, 1.991, 23.462], [6.306, 5.996, 24.101], [6.306, 1.966, 24.102], [3.707, 5.968, 24.378], [3.707, 1.993, 24.378], [7.717, 3.981, 24.795], [7.742, 7.983, 24.793], [2.271, 3.98, 25.137], [2.314, 7.982, 25.042]]}}, {"contact_face": "(001)", "contact_strains_percent": [2.1, -6.9], "area_angstrom2": 64.1, "formula": "Ga40In20P33Pd52", "electron_barrier_eV": 1.02, "hole_barrier_eV": 0.72, "interface_energy_J_per_m2": 0.79, "rough_electron_barriers_at_the_semiconductors_upper_and_lower_faces_from_the_field_in_its_middle_eV": [1.13, 0.9], "k_mesh": [6, 2, 1], "largest_force_eV_per_angstrom": 0.063, "relaxation_settled": true, "thickest_mixed_layer_angstrom": 1.7, "contact_atoms": 76, "contact_atoms_over_3.6_angstrom_from_the_semiconductors": 53, "structure_from_the_learned_potential": {"lattice_angstrom": [[4.002, 4.002, 0.0], [-8.004, 8.004, 0.0], [0.002, -2.441, 42.115]], "species": ["Ga", "Ga", "Ga", "Pd", "Pd", "Pd", "Pd", "Ga", "Pd", "Ga", "Pd", "Ga", "Pd", "Pd", "Pd", "In", "In", "In", "In", "P", "P", "P", "P", "Ga", "Ga", "Ga", "Ga", "P", "P", "P", "P", "In", "In", "In", "In", "P", "P", "P", "P", "Ga", "Ga", "Ga", "Ga", "P", "P", "P", "P", "In", "In", "In", "In", "P", "P", "P", "P", "Ga", "Ga", "Ga", "Ga", "P", "P", "P", "P", "In", "In", "In", "In", "P", "P", "P", "P", "Ga", "Ga", "Ga", "Ga", "P", "P", "P", "P", "Pd", "In", "In", "In", "In", "P", "Pd", "Pd", "Pd", "Pd", "Pd", "Pd", "Ga", "Ga", "Ga", "Pd", "Pd", "Pd", "Pd", "Pd", "Pd", "Ga", "Ga", "Ga", "Pd", "Pd", "Pd", "Pd", "Pd", "Pd", "Ga", "Ga", "Ga", "Pd", "Pd", "Pd", "Pd", "Pd", "Pd", "Ga", "Ga", "Ga", "Pd", "Pd", "Pd", "Pd", "Pd", "Pd", "Ga", "Ga", "Ga", "Pd", "Pd", "Pd", "Pd", "Pd", "Pd", "Ga", "Ga", "Ga", "Pd", "Pd", "Pd", "Pd", "Pd", "Pd"], "cartesian_positions_angstrom": [[1.663, 5.432, -13.89], [-3.718, 10.73, -13.608], [-1.019, 8.031, -13.575], [-0.126, 3.662, -13.482], [-5.53, 9.09, -13.132], [-2.707, 6.195, -13.083], [0.042, 6.079, -12.109], [0.141, 1.647, -12.135], [2.326, 3.802, -12.087], [-4.794, 7.004, -11.967], [-2.944, 8.768, -11.911], [-2.053, 3.971, -11.971], [-7.092, 7.504, -11.217], [-4.278, 4.67, -11.156], [-0.048, 3.515, -10.485], [-1.999, 6.529, -10.197], [-5.689, 9.769, -10.178], [1.903, 5.616, -10.006], [-2.011, 9.848, -9.459], [0.057, 2.04, -8.486], [-0.068, 5.994, -8.413], [-3.811, 6.022, -8.313], [-4.115, 9.973, -8.186], [0.095, 7.966, -7.055], [-3.994, 7.961, -6.919], [-0.045, 0.067, -7.051], [-0.04, 3.998, -7.079], [-1.937, 8.01, -5.718], [-6.044, 7.998, -5.714], [1.968, 4.021, -5.738], [-1.974, 3.988, -5.7], [-2.001, 6.003, -4.164], [-6.003, 6.003, -4.164], [2.001, 2.001, -4.164], [2.001, 6.003, -4.164], [0.0, 6.003, -2.616], [-4.002, 6.003, -2.616], [-4.002, 10.005, -2.616], [0.0, 2.001, -2.616], [0.0, 8.004, -1.308], [-4.002, 8.004, -1.308], [0.0, 0.0, -1.308], [0.0, 4.002, -1.308], [-2.001, 8.004, 0.0], [-6.003, 8.004, 0.0], [2.001, 4.002, 0.0], [-2.001, 4.002, 0.0], [-2.001, 6.003, 1.549], [-6.003, 6.003, 1.549], [2.001, 2.001, 1.549], [2.001, 6.003, 1.549], [0.0, 6.003, 3.098], [-4.002, 6.003, 3.098], [-4.002, 10.005, 3.098], [0.0, 2.001, 3.098], [0.0, 8.004, 4.406], [-4.002, 8.004, 4.406], [0.0, 0.0, 4.406], [0.0, 4.002, 4.406], [-2.002, 8.014, 5.712], [-6.0, 7.988, 5.711], [2.002, 3.999, 5.704], [-2.002, 3.988, 5.709], [-2.021, 6.001, 7.248], [-6.004, 9.998, 7.249], [-2.0, 1.99, 7.274], [-5.993, 6.002, 7.294], [-0.024, 5.987, 8.785], [-4.019, 10.012, 8.813], [0.015, 1.987, 8.809], [-3.985, 5.987, 8.842], [-0.013, 3.998, 10.102], [-3.976, 8.021, 10.126], [3.994, 3.994, 10.134], [0.006, 7.955, 10.135], [1.968, 4.119, 11.437], [-1.987, 3.863, 11.438], [-1.991, 8.077, 11.443], [-5.993, 7.894, 11.453], [-5.446, 5.932, 12.733], [1.735, 2.037, 12.849], [-1.964, 5.948, 12.855], [-2.031, 2.029, 13.353], [-3.364, 11.258, 13.937], [-4.592, 4.676, 14.426], [-2.935, 8.705, 14.895], [-0.33, 6.385, 14.884], [2.199, 3.69, 14.911], [0.213, 1.672, 15.075], [-2.363, 4.41, 15.196], [-4.992, 6.891, 15.465], [-5.41, 9.346, 16.123], [-0.041, 3.969, 16.179], [-2.634, 6.606, 16.381], [1.906, 5.955, 16.572], [-3.514, 11.209, 16.658], [-0.771, 8.469, 16.799], [-3.534, 8.549, 17.677], [1.843, 3.221, 17.689], [-0.726, 5.808, 17.749], [-0.378, 1.002, 18.095], [-5.692, 6.356, 18.116], [-2.95, 3.615, 18.196], [-6.013, 8.729, 18.851], [-0.603, 3.338, 18.912], [-3.295, 6.017, 18.874], [-3.986, 10.696, 19.529], [1.386, 5.343, 19.578], [-1.326, 8.014, 19.556], [1.672, 2.975, 20.327], [-0.986, 5.655, 20.341], [-3.696, 8.334, 20.284], [-0.131, 1.167, 20.717], [-2.807, 3.853, 20.724], [-5.483, 6.531, 20.678], [-5.524, 9.129, 21.792], [-0.185, 3.787, 21.798], [-2.865, 6.483, 21.753], [-7.328, 7.318, 22.162], [-1.995, 1.986, 22.166], [-4.675, 4.676, 22.149], [2.322, 3.632, 22.93], [-0.373, 6.305, 22.917], [-3.028, 8.955, 22.927], [0.314, 1.63, 23.622], [-2.38, 4.309, 23.587], [-5.019, 6.948, 23.589], [-5.293, 9.298, 24.386], [-0.037, 4.032, 24.38], [-2.664, 6.656, 24.353], [-3.488, 11.094, 24.755], [1.768, 5.833, 24.75], [-0.856, 8.468, 24.756], [1.852, 3.189, 25.745], [-0.87, 5.886, 25.868], [-3.435, 8.442, 25.868], [-0.311, 1.021, 26.112], [-3.036, 3.693, 26.264], [-5.604, 6.301, 26.26], [-5.936, 8.68, 26.965], [-0.671, 3.399, 26.97], [-3.282, 6.01, 27.243], [-3.942, 10.644, 27.539], [1.316, 5.38, 27.595], [-1.28, 8.034, 27.723]]}, "structure_relaxed_in_r2scan": {"lattice_angstrom": [[4.002, 4.002, 0.0], [-8.004, 8.004, 0.0], [-0.005, -2.45, 42.167]], "species": ["Ga", "Ga", "Ga", "Pd", "Pd", "Pd", "Pd", "Ga", "Pd", "Ga", "Pd", "Ga", "Pd", "Pd", "Pd", "In", "In", "In", "In", "P", "P", "P", "P", "Ga", "Ga", "Ga", "Ga", "P", "P", "P", "P", "In", "In", "In", "In", "P", "P", "P", "P", "Ga", "Ga", "Ga", "Ga", "P", "P", "P", "P", "In", "In", "In", "In", "P", "P", "P", "P", "Ga", "Ga", "Ga", "Ga", "P", "P", "P", "P", "In", "In", "In", "In", "P", "P", "P", "P", "Ga", "Ga", "Ga", "Ga", "P", "P", "P", "P", "Pd", "In", "In", "In", "In", "P", "Pd", "Pd", "Pd", "Pd", "Pd", "Pd", "Ga", "Ga", "Ga", "Pd", "Pd", "Pd", "Pd", "Pd", "Pd", "Ga", "Ga", "Ga", "Pd", "Pd", "Pd", "Pd", "Pd", "Pd", "Ga", "Ga", "Ga", "Pd", "Pd", "Pd", "Pd", "Pd", "Pd", "Ga", "Ga", "Ga", "Pd", "Pd", "Pd", "Pd", "Pd", "Pd", "Ga", "Ga", "Ga", "Pd", "Pd", "Pd", "Pd", "Pd", "Pd", "Ga", "Ga", "Ga", "Pd", "Pd", "Pd", "Pd", "Pd", "Pd"], "cartesian_positions_angstrom": [[1.656, 5.406, -13.93], [-3.746, 10.725, -13.659], [-1.015, 8.022, -13.633], [-0.121, 3.65, -13.492], [-5.542, 9.095, -13.15], [-2.702, 6.201, -13.093], [0.046, 6.077, -12.137], [0.154, 1.66, -12.132], [2.331, 3.809, -12.062], [-4.773, 7.028, -11.99], [-2.933, 8.797, -11.962], [-2.055, 3.984, -11.999], [-7.055, 7.522, -11.259], [-4.292, 4.669, -11.196], [-0.09, 3.529, -10.474], [-1.978, 6.501, -10.189], [-5.719, 9.771, -10.143], [1.891, 5.622, -10.004], [-2.0, 9.874, -9.492], [0.052, 2.05, -8.468], [-0.07, 5.984, -8.389], [-3.809, 6.011, -8.302], [-4.098, 9.96, -8.184], [0.084, 7.969, -7.046], [-3.999, 7.957, -6.917], [-0.049, 0.054, -7.056], [-0.038, 3.991, -7.056], [-1.943, 8.007, -5.715], [-6.051, 8.001, -5.716], [1.971, 4.022, -5.735], [-1.983, 3.986, -5.695], [-2.001, 6.003, -4.164], [-6.003, 6.003, -4.164], [2.001, 2.001, -4.164], [2.001, 6.003, -4.164], [0.0, 6.003, -2.616], [-4.002, 6.003, -2.616], [-4.002, 10.005, -2.616], [0.0, 2.001, -2.616], [0.0, 8.004, -1.308], [-4.002, 8.004, -1.308], [0.0, 0.0, -1.308], [0.0, 4.002, -1.308], [-2.001, 8.004, 0.0], [-6.003, 8.004, 0.0], [2.001, 4.002, 0.0], [-2.001, 4.002, 0.0], [-2.001, 6.003, 1.549], [-6.003, 6.003, 1.549], [2.001, 2.001, 1.549], [2.001, 6.003, 1.549], [0.0, 6.003, 3.098], [-4.002, 6.003, 3.098], [-4.002, 10.005, 3.098], [0.0, 2.001, 3.098], [0.0, 8.004, 4.406], [-4.002, 8.004, 4.406], [0.0, 0.0, 4.406], [0.0, 4.002, 4.406], [-2.004, 8.012, 5.713], [-6.0, 7.989, 5.713], [2.003, 4.001, 5.704], [-2.002, 3.993, 5.708], [-2.019, 6.0, 7.246], [-6.002, 10.0, 7.245], [-1.994, 1.991, 7.267], [-5.992, 5.998, 7.292], [-0.017, 5.986, 8.777], [-4.02, 10.009, 8.813], [0.02, 1.99, 8.804], [-3.984, 5.983, 8.84], [-0.017, 4.001, 10.089], [-3.968, 8.014, 10.12], [4.002, 3.997, 10.127], [0.01, 7.954, 10.127], [1.97, 4.155, 11.405], [-1.979, 3.869, 11.431], [-1.985, 8.063, 11.427], [-5.993, 7.918, 11.447], [-5.42, 5.944, 12.711], [1.689, 2.088, 12.828], [-1.908, 5.954, 12.869], [-1.998, 2.041, 13.329], [-3.304, 11.316, 13.93], [-4.601, 4.656, 14.414], [-2.935, 8.766, 14.903], [-0.256, 6.38, 14.87], [2.242, 3.688, 14.907], [0.214, 1.699, 15.074], [-2.386, 4.485, 15.23], [-4.924, 6.897, 15.438], [-5.413, 9.344, 16.109], [-0.019, 3.997, 16.121], [-2.606, 6.647, 16.407], [1.932, 5.962, 16.573], [-3.482, 11.21, 16.642], [-0.79, 8.482, 16.792], [-3.562, 8.547, 17.674], [1.834, 3.205, 17.666], [-0.728, 5.783, 17.725], [-0.396, 0.963, 18.119], [-5.714, 6.335, 18.156], [-2.994, 3.578, 18.22], [-6.02, 8.725, 18.85], [-0.61, 3.32, 18.879], [-3.305, 6.008, 18.861], [-4.008, 10.685, 19.512], [1.374, 5.324, 19.582], [-1.337, 8.002, 19.558], [1.647, 2.955, 20.322], [-1.01, 5.632, 20.324], [-3.704, 8.326, 20.293], [-0.133, 1.155, 20.731], [-2.806, 3.847, 20.733], [-5.499, 6.526, 20.703], [-5.514, 9.136, 21.795], [-0.179, 3.791, 21.789], [-2.866, 6.488, 21.751], [-7.302, 7.354, 22.208], [-1.973, 2.004, 22.183], [-4.65, 4.69, 22.167], [2.332, 3.642, 22.93], [-0.364, 6.311, 22.908], [-3.011, 8.974, 22.924], [0.327, 1.645, 23.655], [-2.372, 4.319, 23.604], [-5.005, 6.952, 23.634], [-5.274, 9.311, 24.388], [-0.015, 4.058, 24.369], [-2.625, 6.689, 24.324], [-3.489, 11.095, 24.788], [1.763, 5.842, 24.774], [-0.846, 8.463, 24.785], [1.841, 3.182, 25.76], [-0.882, 5.873, 25.887], [-3.438, 8.425, 25.88], [-0.339, 0.997, 26.133], [-3.051, 3.676, 26.291], [-5.636, 6.267, 26.29], [-5.955, 8.656, 26.964], [-0.684, 3.373, 26.994], [-3.301, 5.993, 27.271], [-3.954, 10.629, 27.596], [1.324, 5.369, 27.627], [-1.298, 8.027, 27.77]]}}], "notes_on_the_results": {"notes": ["in 1 of its 2 cells the two crystals have mixed, so the interface isn't abrupt: the barrier there is that of the mixed layer found, and not of the contact's own crystal and face, and the interface energy includes the heat of that reaction, as far as this thin cell and short search let it go", "the search could add or remove atoms at the chemical potentials given, as if from a reservoir, and the interface energy includes what that gained; had the two crystals been their only source, with pure elements left over or the alloy's proportions shifted, the same cells would give 0.80 J/m², or less if those elements reacted in turn", "along (001) this ordered alloy is a stack of pure planes, and the search tried only three of each face's four endings, so which parent compound's layer meets the contact, and a surplus of up to a plane, may come from that limit or from only a slight preference"]}, "run_times": ["structure search with the learned potential PET-MAD, 3 runs (136 to 200 atoms): 681 to 856 s each on 16 vCPUs (AMD EPYC, Intel Xeon).", "r²SCAN relaxation in our DFT code, 2 runs (136 to 145 atoms): 196 to 223 s each on 16 vCPUs (AMD EPYC).", "r²SCAN single point in our DFT code (136 atoms): 1,098 s on 16 vCPUs (AMD EPYC).", "r²SCAN single point in our DFT code (145 atoms): 322 s on 16 vCPUs (Intel Xeon)."]}